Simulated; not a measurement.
{"formula": "RaBe2As2", "space_group": "I4/mmm", "property": "electric field gradients and quadrupole couplings", "method": {"name": "r²SCAN", "program": "dft", "known_error": "In our tests on 74 crystals, 83 quadrupole couplings of various elements lay typically 10% from the measured ones, and within 25% four times in five, though small ones can be far off."}, "notes": ["The gradients are for atoms at rest. Vzz is the tensor's principal value of largest size. A coupling is the size of eQVzz/h, for the isotope's tabulated quadrupole moment Q (Stone, IAEA, INDC(NDS)-0833, 2021).", "We haven't compared a gradient at Ra with measurement, so the known error doesn't cover it.", "The values leave out spin–orbit coupling.", "The remaining notes are on the crystal's structure and ground state.", "Rough estimates, from structures that learned potentials relaxed, put some other structures of this formula higher, and DFT didn't calculate them.", "Nearly all the compounds of Ra from which the hull is built are copies of like elements' compounds, so a missing competing phase is likelier than usual.", "With spin–orbit coupling a gap in r²SCAN is usually too narrow, so it needn't be nearer the real one than the gap without."], "values": {"sites": {"Ra": {"Vzz_1e21_V_per_m2": -16.8, "asymmetry": 0.0}, "Be": {"Vzz_1e21_V_per_m2": 0.0}, "As": {"Vzz_1e21_V_per_m2": -1.9, "asymmetry": 0.0, "Vzz_axis": "along c", "isotope": "75As", "quadrupole_coupling_size_MHz": 14.3, "highest_NQR_line_MHz": 7.16}}}, "structure": {"cell": {"a": 3.916, "c": 13.485}, "sites": [["Ra", "2a", 0, 0, 0], ["Be", "4d", 0, 0.5, 0.25], ["As", "4e", 0, 0, 0.346]], "relaxed_in": "r²SCAN", "starting_structure": "a guess, made by putting other elements into another crystal's structure, with its cell estimated from like compounds, by learned potentials and a fit to DFT's volumes"}, "ground_state": {"method": "r²SCAN", "program": "dft", "energy_above_hull_meV_per_atom": 0, "magnetic_order": "none"}, "notes_on_the_results": {"notes": ["By Löwdin's projections, As's p orbital along the axis of Vzz holds 1.30 electrons, and the two across it 1.23 each on average. These counts move charge from anions to cations, so they compare only between sites with like neighbours, and to about 0.03 electron. In our tests an imbalance of under 0.2 electron followed the gradient poorly.", "At Be, Vzz is under 0.005 in size, and is counted as zero.", "The remaining notes are on the crystal's structure and ground state.", "At its size, the gap in r²SCAN is typically 20 to 40% too narrow, by our tests, and can be under half the real one."]}, "run_times": {"this_property": ["r²SCAN single point with electric field gradients (5 atoms, 400 k-points): 10 s on 4 vCPUs (Intel Xeon).", "r²SCAN single point (5 atoms, 400 k-points): 10 s on 4 vCPUs (Intel Xeon).", "Together these used 80 vCPU-seconds."]}}